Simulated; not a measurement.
{"formula": "C12H2F8N2S4", "space_group": "P2_1/c", "property": "electric field gradients and quadrupole couplings", "method": {"name": "r²SCAN+rVV10", "program": "dft", "known_error": "In our tests on 74 crystals, 83 quadrupole couplings of various elements lay typically 10% from the measured ones, and within 25% four times in five, though small ones can be far off."}, "notes": ["The gradients are for atoms at rest. Vzz is the tensor's principal value of largest size. A coupling is the size of eQVzz/h, for the isotope's tabulated quadrupole moment Q (Stone, IAEA, INDC(NDS)-0833, 2021). A site's number counts its element's sites in the structure's order.", "Our tests had no ²H, and no ¹⁴N in a molecule. Where water or a CH₃, NH₃ or NH₄ group turns, a measured coupling is an average, and can be far smaller.", "The remaining notes are on the crystal's structure and ground state.", "In a crystal of molecules, the gap in r²SCAN+rVV10 was typically 35 to 45% narrower than by G₀W₀ in our tests."], "values": {"sites": {"C1": {"Vzz_1e21_V_per_m2": 4.33, "asymmetry": 0.38}, "C2": {"Vzz_1e21_V_per_m2": 3.78, "asymmetry": 0.73}, "C3": {"Vzz_1e21_V_per_m2": 3.88, "asymmetry": 0.75}, "C4": {"Vzz_1e21_V_per_m2": 4.22, "asymmetry": 0.41}, "C5": {"Vzz_1e21_V_per_m2": 1.18, "asymmetry": 0.71}, "C6": {"Vzz_1e21_V_per_m2": -1.8, "asymmetry": 0.12}, "H": {"Vzz_1e21_V_per_m2": 3.28, "asymmetry": 0.19, "isotope": "2H", "quadrupole_coupling_size_MHz": 0.227, "highest_NQR_line_MHz": 0.181}, "N": {"Vzz_1e21_V_per_m2": -9.74, "asymmetry": 0.43, "Vzz_axis": "at 74° to the line to its nearest atom, an H", "isotope": "14N", "quadrupole_coupling_size_MHz": 4.81, "highest_NQR_line_MHz": 4.12}, "S1": {"Vzz_1e21_V_per_m2": -26.0, "asymmetry": 0.61, "isotope": "33S", "quadrupole_coupling_size_MHz": 43.7, "highest_NQR_line_MHz": 23.1}, "S2": {"Vzz_1e21_V_per_m2": -34.0, "asymmetry": 0.57, "isotope": "33S", "quadrupole_coupling_size_MHz": 57.1, "highest_NQR_line_MHz": 30.0}, "F1": {"Vzz_1e21_V_per_m2": 29.0, "asymmetry": 0.14}, "F2": {"Vzz_1e21_V_per_m2": 29.0, "asymmetry": 0.18}, "F3": {"Vzz_1e21_V_per_m2": 28.3, "asymmetry": 0.17}, "F4": {"Vzz_1e21_V_per_m2": 28.8, "asymmetry": 0.15}}}, "structure": {"cell": {"a": 12.116, "b": 5.278, "c": 13.44, "beta": 124.53}, "sites": [["C", "4e", 0.1184, 0.1263, 0.3897], ["C", "4e", 0.1373, 0.2049, 0.977], ["C", "4e", 0.1856, 0.1631, 0.3355], ["C", "4e", 0.224, 0.0017, 0.0099], ["C", "4e", 0.2739, 0.1357, 0.8676], ["C", "4e", 0.2943, 0.5361, 0.4574], ["H", "4e", 0.4026, 0.7221, 0.9276], ["N", "4e", 0.3744, 0.7497, 0.9853], ["S", "4e", 0.3542, 0.0873, 0.7933], ["S", "4e", 0.4909, 0.6491, 0.1262], ["F", "4e", 0.0356, 0.5696, 0.8586], ["F", "4e", 0.0699, 0.2361, 0.0264], ["F", "4e", 0.1655, -0.0043, 0.2525], ["F", "4e", 0.2341, 0.6647, 0.5895]], "relaxed_in": "r²SCAN+rVV10", "starting_structure": "a measured one from the Crystallography Open Database"}, "ground_state": {"method": "r²SCAN+rVV10", "program": "dft", "energy_above_hull_meV_per_atom": 314, "magnetic_order": "none"}, "notes_on_the_results": {"notes": ["By Löwdin's projections, N's p orbital along the axis of Vzz holds 1.69 electrons, and the two across it 1.22 each on average. These counts move charge from anions to cations, so they compare only between sites with like neighbours, and to about 0.03 electron. In our tests such counts followed large changes of a gradient, but not always those of about 10%.", "The remaining notes are on the crystal's structure and ground state.", "Its volume ends 6% smaller than in the measured structure from which it began. The calculation leaves out thermal and zero-point expansion."]}, "run_times": {"this_property": ["r²SCAN+rVV10 single point with electric field gradients (56 atoms, 60 k-points): 18 s on 16 vCPUs (AMD EPYC).", "r²SCAN+rVV10 single point (56 atoms, 60 k-points): 26 s on 16 vCPUs (AMD EPYC).", "Together these used 12 vCPU-minutes."]}}